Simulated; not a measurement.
{"formula": "RuP2O7", "space_group": "P-1", "property": "shifts of the vibrations at Γ with pressure", "method": {"name": "harmonic modes at Γ, from force constants by displacements in r²SCAN, in cells with 2% less and more volume, with the shape and atoms relaxed, in the same magnetic order", "program": "The DFT code, with our own scripts for the modes and their slopes", "known_error": "We haven't tested a magnet's slopes against measurement, but in 14 insulators without moments, half of 62 measured slopes, all under 10 cm⁻¹ per GPa, were met within 0.4."}, "notes": ["A Grüneisen parameter is −d ln ν/d ln V, and a slope is that times the frequency over the bulk modulus, both at zero pressure and 0 K.", "In our tests, two codes' Grüneisen parameters differed by up to 0.15 for lines above 170 cm⁻¹, and mostly by up to 0.4 for those from 90 to 150, and none under 90 was compared. For a line near 90 cm⁻¹ that pressure softens fast, they were −5.9 and −4.4.", "Polar modes are taken at their transverse frequencies.", "The cell's angles change too, so the axes' changes needn't add up to the volume's.", "The remaining notes are on the crystal's structure and ground state.", "r²SCAN can choose the wrong magnetic order, or give one to a crystal that really has none."], "caution": "The crystal's structure or ground state is in some doubt; see the notes after the results.", "structure": {"cell": {"a": 4.809, "b": 6.881, "c": 7.978, "alpha": 91.79, "beta": 92.15, "gamma": 107.31}, "sites": [["Ru", "1a", 0, 0, 0], ["Ru", "1h", 0.5, 0.5, 0.5], ["P", "2i", 0.0387, 0.6478, 0.2692], ["P", "2i", 0.3829, 0.7457, 0.8135], ["O", "2i", 0.116, 0.3308, 0.571], ["O", "2i", 0.13, 0.8409, 0.1734], ["O", "2i", 0.1789, 0.5234, 0.8527], ["O", "2i", 0.1992, 0.8919, 0.8295], ["O", "2i", 0.3088, 0.5796, 0.3034], ["O", "2i", 0.3703, 0.2212, 0.0546], ["O", "2i", 0.4698, 0.7427, 0.6318]], "relaxed_in": "r²SCAN", "starting_structure": "a calculated one from the Open Quantum Materials Database"}, "values": {"highest_mode_slope_cm-1_per_GPa": 3.9, "highest_mode_gruneisen_parameter": 0.18, "least_gruneisen_parameter_of_modes_from_50_cm-1": null, "modes": [{"frequency_cm-1": 85, "symmetry": "Ag", "allowed_in": "Raman", "gruneisen_parameter": -0.3, "slope_cm-1_per_GPa": -0.5, "kinetic_energy_and_motion": "O 82%, P 18%"}, {"frequency_cm-1": 99, "symmetry": "Ag", "allowed_in": "Raman", "gruneisen_parameter": null, "slope_cm-1_per_GPa": null, "kinetic_energy_and_motion": "O 80%, P 20%"}, {"frequency_cm-1": 127, "symmetry": "Ag", "allowed_in": "Raman", "gruneisen_parameter": 4.3, "slope_cm-1_per_GPa": 9.7, "kinetic_energy_and_motion": "O 89%; bends P₂O₇ groups"}, {"frequency_cm-1": 134, "symmetry": "Au", "allowed_in": "infrared", "gruneisen_parameter": 0.2, "slope_cm-1_per_GPa": 0.4, "kinetic_energy_and_motion": "Ru 46%, O 44%"}, {"frequency_cm-1": 172, "symmetry": "Au", "allowed_in": "infrared", "gruneisen_parameter": 0.64, "slope_cm-1_per_GPa": 2.0, "kinetic_energy_and_motion": "O 52%, Ru 34%"}, {"frequency_cm-1": 178, "symmetry": "Ag", "allowed_in": "Raman", "gruneisen_parameter": 0.94, "slope_cm-1_per_GPa": 3.0, "kinetic_energy_and_motion": "O 72%, P 28%; shifts P₂O₇ groups"}, {"frequency_cm-1": 196, "symmetry": "Ag", "allowed_in": "Raman", "gruneisen_parameter": 1.06, "slope_cm-1_per_GPa": 3.7, "kinetic_energy_and_motion": "O 88%"}, {"frequency_cm-1": 199, "symmetry": "Au", "allowed_in": "infrared", "gruneisen_parameter": -0.31, "slope_cm-1_per_GPa": -1.1, "kinetic_energy_and_motion": "O 84%; bends P₂O₇ groups"}, {"frequency_cm-1": 202, "symmetry": "Au", "allowed_in": "infrared", "gruneisen_parameter": -0.18, "slope_cm-1_per_GPa": -0.6, "kinetic_energy_and_motion": "Ru 48%, O 44%"}, {"frequency_cm-1": 202, "symmetry": "Ag", "allowed_in": "Raman", "gruneisen_parameter": 0.69, "slope_cm-1_per_GPa": 2.5, "kinetic_energy_and_motion": "O 78%, P 22%; shifts P₂O₇ groups"}, {"frequency_cm-1": 230, "symmetry": "Au", "allowed_in": "infrared", "gruneisen_parameter": 0.48, "slope_cm-1_per_GPa": 2.0, "kinetic_energy_and_motion": "O 74%, Ru 23%; bends P₂O₇ groups"}, {"frequency_cm-1": 239, "symmetry": "Au", "allowed_in": "infrared", "gruneisen_parameter": 0.29, "slope_cm-1_per_GPa": 1.2, "kinetic_energy_and_motion": "O 50%, Ru 35%, P 15%"}, {"frequency_cm-1": 244, "symmetry": "Au", "allowed_in": "infrared", "gruneisen_parameter": -0.42, "slope_cm-1_per_GPa": -1.8, "kinetic_energy_and_motion": "O 77%, Ru 17%"}, {"frequency_cm-1": 262, "symmetry": "Ag", "allowed_in": "Raman", "gruneisen_parameter": 0.39, "slope_cm-1_per_GPa": 1.8, "kinetic_energy_and_motion": "O 84%, P 16%"}, {"frequency_cm-1": 268, "symmetry": "Au", "allowed_in": "infrared", "gruneisen_parameter": 0.46, "slope_cm-1_per_GPa": 2.2, "kinetic_energy_and_motion": "O 47%, Ru 46%"}, {"frequency_cm-1": 278, "symmetry": "Au", "allowed_in": "infrared", "gruneisen_parameter": 0.28, "slope_cm-1_per_GPa": 1.4, "kinetic_energy_and_motion": "O 47%, Ru 46%"}, {"frequency_cm-1": 300, "symmetry": "Au", "allowed_in": "infrared", "gruneisen_parameter": 0.42, "slope_cm-1_per_GPa": 2.3, "kinetic_energy_and_motion": "O 70%, Ru 23%; bends P₂O₇ groups"}, {"frequency_cm-1": 315, "symmetry": "Ag", "allowed_in": "Raman", "gruneisen_parameter": 0.74, "slope_cm-1_per_GPa": 4.2, "kinetic_energy_and_motion": "O 83%, P 17%"}, {"frequency_cm-1": 344, "symmetry": "Au", "allowed_in": "infrared", "gruneisen_parameter": 0.5, "slope_cm-1_per_GPa": 3.1, "kinetic_energy_and_motion": "O 60%, Ru 26%"}, {"frequency_cm-1": 344, "symmetry": "Ag", "allowed_in": "Raman", "gruneisen_parameter": 0.8, "slope_cm-1_per_GPa": 4.9, "kinetic_energy_and_motion": "O 85%, P 15%; bends P₂O₇ groups"}, {"frequency_cm-1": 387, "symmetry": "Ag", "allowed_in": "Raman", "gruneisen_parameter": 0.41, "slope_cm-1_per_GPa": 2.8, "kinetic_energy_and_motion": "O 94%; bends P₂O₇ groups"}, {"frequency_cm-1": 390, "symmetry": "Au", "allowed_in": "infrared", "gruneisen_parameter": 0.53, "slope_cm-1_per_GPa": 3.7, "kinetic_energy_and_motion": "O 79%, Ru 17%; bends P₂O₇ groups"}, {"frequency_cm-1": 395, "symmetry": "Au", "allowed_in": "infrared", "gruneisen_parameter": 0.63, "slope_cm-1_per_GPa": 4.5, "kinetic_energy_and_motion": "O 66%, P 18%, Ru 16%; bends P₂O₇ groups"}, {"frequency_cm-1": 395, "symmetry": "Ag", "allowed_in": "Raman", "gruneisen_parameter": 0.33, "slope_cm-1_per_GPa": 2.3, "kinetic_energy_and_motion": "O 90%; bends P₂O₇ groups"}, {"frequency_cm-1": 421, "symmetry": "Au", "allowed_in": "infrared", "gruneisen_parameter": 0.29, "slope_cm-1_per_GPa": 2.2, "kinetic_energy_and_motion": "O 85%; bends P₂O₇ groups"}, {"frequency_cm-1": 424, "symmetry": "Ag", "allowed_in": "Raman", "gruneisen_parameter": 0.14, "slope_cm-1_per_GPa": 1.1, "kinetic_energy_and_motion": "O 95%; bends P₂O₇ groups"}, {"frequency_cm-1": 444, "symmetry": "Au", "allowed_in": "infrared", "gruneisen_parameter": 0.48, "slope_cm-1_per_GPa": 3.9, "kinetic_energy_and_motion": "O 75%; bends P₂O₇ groups"}, {"frequency_cm-1": 459, "symmetry": "Ag", "allowed_in": "Raman", "gruneisen_parameter": 1.13, "slope_cm-1_per_GPa": 9.2, "kinetic_energy_and_motion": "O 98%; bends P₂O₇ groups"}, {"frequency_cm-1": 479, "symmetry": "Au", "allowed_in": "infrared", "gruneisen_parameter": 0.8, "slope_cm-1_per_GPa": 6.8, "kinetic_energy_and_motion": "O 82%; bends P₂O₇ groups"}, {"frequency_cm-1": 486, "symmetry": "Ag", "allowed_in": "Raman", "gruneisen_parameter": 0.25, "slope_cm-1_per_GPa": 2.1, "kinetic_energy_and_motion": "O 62%, P 38%; bends P₂O₇ groups"}, {"frequency_cm-1": 503, "symmetry": "Ag", "allowed_in": "Raman", "gruneisen_parameter": 0.54, "slope_cm-1_per_GPa": 4.9, "kinetic_energy_and_motion": "O 63%, P 37%; bends P₂O₇ groups"}, {"frequency_cm-1": 506, "symmetry": "Au", "allowed_in": "infrared", "gruneisen_parameter": 0.56, "slope_cm-1_per_GPa": 5.1, "kinetic_energy_and_motion": "O 65%, P 22%; bends P₂O₇ groups"}, {"frequency_cm-1": 524, "symmetry": "Ag", "allowed_in": "Raman", "gruneisen_parameter": 0.38, "slope_cm-1_per_GPa": 3.6, "kinetic_energy_and_motion": "O 68%, P 32%; bends P₂O₇ groups"}, {"frequency_cm-1": 526, "symmetry": "Au", "allowed_in": "infrared", "gruneisen_parameter": 0.53, "slope_cm-1_per_GPa": 5.0, "kinetic_energy_and_motion": "O 60%, P 26%; bends P₂O₇ groups"}, {"frequency_cm-1": 553, "symmetry": "Au", "allowed_in": "infrared", "gruneisen_parameter": 0.44, "slope_cm-1_per_GPa": 4.3, "kinetic_energy_and_motion": "O 62%, P 24%; bends P₂O₇ groups"}, {"frequency_cm-1": 564, "symmetry": "Ag", "allowed_in": "Raman", "gruneisen_parameter": 0.3, "slope_cm-1_per_GPa": 3.0, "kinetic_energy_and_motion": "O 83%, P 17%; bends P₂O₇ groups"}, {"frequency_cm-1": 595, "symmetry": "Au", "allowed_in": "infrared", "gruneisen_parameter": -0.13, "slope_cm-1_per_GPa": -1.4, "kinetic_energy_and_motion": "O 81%; bends P₂O₇ groups"}, {"frequency_cm-1": 600, "symmetry": "Ag", "allowed_in": "Raman", "gruneisen_parameter": 0.27, "slope_cm-1_per_GPa": 3.0, "kinetic_energy_and_motion": "O 78%, P 22%; bends P₂O₇ groups"}, {"frequency_cm-1": 603, "symmetry": "Ag", "allowed_in": "Raman", "gruneisen_parameter": 0.51, "slope_cm-1_per_GPa": 5.5, "kinetic_energy_and_motion": "O 63%, P 37%; bends P₂O₇ groups"}, {"frequency_cm-1": 618, "symmetry": "Au", "allowed_in": "infrared", "gruneisen_parameter": 0.56, "slope_cm-1_per_GPa": 6.2, "kinetic_energy_and_motion": "O 66%, P 24%; bends P₂O₇ groups"}, {"frequency_cm-1": 646, "symmetry": "Au", "allowed_in": "infrared", "gruneisen_parameter": 0.35, "slope_cm-1_per_GPa": 4.0, "kinetic_energy_and_motion": "O 63%, P 27%; bends P₂O₇ groups"}, {"frequency_cm-1": 759, "symmetry": "Au", "allowed_in": "infrared", "gruneisen_parameter": 0.19, "slope_cm-1_per_GPa": 2.6, "kinetic_energy_and_motion": "P 52%, O 45%; stretches P–O symmetrically"}, {"frequency_cm-1": 775, "symmetry": "Ag", "allowed_in": "Raman", "gruneisen_parameter": 0.21, "slope_cm-1_per_GPa": 2.9, "kinetic_energy_and_motion": "O 52%, P 48%; stretches P–O symmetrically"}, {"frequency_cm-1": 915, "symmetry": "Au", "allowed_in": "infrared", "gruneisen_parameter": 0.48, "slope_cm-1_per_GPa": 7.9, "kinetic_energy_and_motion": "O 82%, P 18%; stretches P–O"}, {"frequency_cm-1": 942, "symmetry": "Ag", "allowed_in": "Raman", "gruneisen_parameter": 0.48, "slope_cm-1_per_GPa": 8.1, "kinetic_energy_and_motion": "O 81%, P 19%; stretches P–O antisymmetrically"}, {"frequency_cm-1": 985, "symmetry": "Au", "allowed_in": "infrared", "gruneisen_parameter": 0.33, "slope_cm-1_per_GPa": 5.8, "kinetic_energy_and_motion": "O 59%, P 41%; stretches P–O antisymmetrically"}, {"frequency_cm-1": 1002, "symmetry": "Au", "allowed_in": "infrared", "gruneisen_parameter": 0.25, "slope_cm-1_per_GPa": 4.5, "kinetic_energy_and_motion": "O 63%, P 37%; stretches P–O antisymmetrically"}, {"frequency_cm-1": 1008, "symmetry": "Ag", "allowed_in": "Raman", "gruneisen_parameter": 0.61, "slope_cm-1_per_GPa": 10.9, "kinetic_energy_and_motion": "O 66%, P 34%; stretches P–O antisymmetrically"}, {"frequency_cm-1": 1019, "symmetry": "Ag", "allowed_in": "Raman", "gruneisen_parameter": 0.17, "slope_cm-1_per_GPa": 3.2, "kinetic_energy_and_motion": "O 77%, P 23%; stretches P–O antisymmetrically"}, {"frequency_cm-1": 1023, "symmetry": "Au", "allowed_in": "infrared", "gruneisen_parameter": 0.21, "slope_cm-1_per_GPa": 3.9, "kinetic_energy_and_motion": "O 69%, P 30%; stretches P–O"}, {"frequency_cm-1": 1027, "symmetry": "Au", "allowed_in": "infrared", "gruneisen_parameter": 0.28, "slope_cm-1_per_GPa": 5.1, "kinetic_energy_and_motion": "O 82%, P 17%; stretches P–O"}, {"frequency_cm-1": 1036, "symmetry": "Ag", "allowed_in": "Raman", "gruneisen_parameter": 0.34, "slope_cm-1_per_GPa": 6.2, "kinetic_energy_and_motion": "O 77%, P 23%; stretches P–O antisymmetrically"}, {"frequency_cm-1": 1055, "symmetry": "Au", "allowed_in": "infrared", "gruneisen_parameter": 0.07, "slope_cm-1_per_GPa": 1.3, "kinetic_energy_and_motion": "O 72%, P 28%; stretches P–O antisymmetrically"}, {"frequency_cm-1": 1083, "symmetry": "Au", "allowed_in": "infrared", "gruneisen_parameter": 0.17, "slope_cm-1_per_GPa": 3.4, "kinetic_energy_and_motion": "O 75%, P 25%; stretches P–O"}, {"frequency_cm-1": 1084, "symmetry": "Ag", "allowed_in": "Raman", "gruneisen_parameter": -0.04, "slope_cm-1_per_GPa": -0.8, "kinetic_energy_and_motion": "O 77%, P 23%; stretches P–O"}, {"frequency_cm-1": 1102, "symmetry": "Ag", "allowed_in": "Raman", "gruneisen_parameter": 0.17, "slope_cm-1_per_GPa": 3.4, "kinetic_energy_and_motion": "O 75%, P 25%; stretches P–O"}, {"frequency_cm-1": 1203, "symmetry": "Ag", "allowed_in": "Raman", "gruneisen_parameter": 0.18, "slope_cm-1_per_GPa": 3.9, "kinetic_energy_and_motion": "O 61%, P 39%; stretches P–O antisymmetrically"}], "bulk_modulus_GPa": 56, "percent_change_of_axes_for_1_percent_of_volume": {"a": 0.27, "b": 0.23, "c": 0.29}}, "ground_state": {"method": "r²SCAN", "program": "dft", "energy_above_hull_meV_per_atom": 0, "magnetic_order": "antiferromagnetic"}, "notes_on_the_results": {"notes": ["The line at 99 cm⁻¹ moves too unevenly on the two sides to have a single slope. Squeezing and stretching give Grüneisen parameters of 2.19 and 0.57. Any other figure for such a line is the mean of the two sides', and counts as no value.", "A separate calculation of its harmonic spectrum, by frozen waves, found no imaginary mode at its own wavevectors.", "The remaining notes are on the crystal's structure and ground state.", "Without a U, the gap in r²SCAN of a compound with moments on an open d shell can be several times too narrow.", "The ground state leaves out spin–orbit coupling, which is strong on Ru, and can change or remove the moments, and with them the order and any gap."]}, "run_times": {"this_property": ["r²SCAN relaxation in a fixed cell, 11 runs (40 atoms, 90 k-points, spin-polarised): from 89 s (2 steps) to 2.9 min (7 steps) on 16 vCPUs (AMD EPYC), summing to 26 min.", "r²SCAN finite-difference Γ-point phonons with their ground state, 3 runs (40 atoms, 90 k-points, spin-polarised): 67 min to 2.8 h each on 16 vCPUs, summing to 5.9 h.", "Together these used 102 vCPU-hours."]}}